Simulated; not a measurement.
{"formula": "Ti6CoPd5", "space_group": "C2/m", "property": "relaxed structure and formation energy", "method": {"name": "r²SCAN", "program": "dft", "known_error": "On magnetic metals in our tests, it missed measured formation enthalpies by 0.08 eV per atom and volumes by 2% on average. Its competing phases and elements may have used any of our builds. Put on one zero, their energies agreed within 0.13 meV per atom in nine of ten, but about one magnetic run in fifty ended in another state."}, "notes": ["A learned potential took the relaxation's first steps, and DFT finished it. No distortion of lower symmetry was looked for, except any that an order of spins or orbitals brings, so the crystal may be unstable against one.", "The hull is built from a list of measured and predicted phases of these elements, in the same method. Most of those were relaxed by a learned potential and then loosely by DFT, which in a few left the potential's cell as it was.", "In our tests the cohesive energies of 22 transition metals missed by 0.4 eV per atom on average, and a compound carries its elements' errors in proportion.", "The states at the Fermi level are averaged over about 0.1 eV.", "A label such as Ti1 counts that element's sites, in the structure's order.", "The formation energy is relative to ω-Ti (lower in r²SCAN than its usual form), ferromagnetic fcc Co (lower in r²SCAN than its usual form) and fcc Pd (ferromagnetic in r²SCAN, unlike the real metal; the moments lower that metal by about 10 meV per Pd atom).", "Our list of phases has no other structure of this formula, so none was compared.", "r²SCAN puts the magnetic metals Cr, Fe and Co too low in energy beside many of their compounds, so one that has been made can seem unstable, most of all where that element is among its competing phases. In our tests, the formation energies of CoSb, Co₂P, Zr₂Co, HfCo₂, FeGe, FeSi and Cr₃Si lay about 0.1 to 0.2 eV per atom above measured ones, but those of Pt's alloys with Cr or Fe (CrPt₃, FePt, FePt₃ and Fe₃Pt) lay about as far below.", "r²SCAN can give a metal moments that are too large, or that the real one lacks, and can choose the wrong order."], "caution": "Some of these results are doubtful; see the notes after them.", "structure": {"cell": {"a": 13.801, "b": 5.797, "c": 4.623, "beta": 99.18}, "sites": [["Ti", "4g", 0, 0.2386, 0], ["Ti", "8j", 0.1552, 0.2412, 0.6981], ["Co", "2c", 0, 0, 0.5], ["Pd", "2d", 0, 0.5, 0.5], ["Pd", "4i", 0.1805, 0, 0.2218], ["Pd", "4i", 0.3253, 0, 0.7847]], "relaxed_in": "r²SCAN", "before_relaxation": {"source": "a calculated one from the Alexandria database", "space_group": "C2/m", "cell": {"a": 13.646, "b": 5.898, "c": 4.608, "beta": 98.06}, "sites": [["Ti", "4g", 0, 0.2389, 0], ["Ti", "8j", 0.153, 0.2418, 0.6941], ["Co", "2c", 0, 0, 0.5], ["Pd", "2d", 0, 0.5, 0.5], ["Pd", "4i", 0.1792, 0, 0.2174], ["Pd", "4i", 0.3237, 0, 0.7888]]}}, "values": {"formation_energy_eV_per_atom": -0.484, "energy_above_hull_meV_per_atom": 47, "cohesive_energy_eV_per_atom": 4.93, "band_gap_eV": 0.0, "states_at_fermi_level_per_eV_per_atom": 0.89, "unenhanced_sommerfeld_coefficient_mJ_per_K2_per_mol_of_atoms": 2.09, "density_g_per_cm3": 7.99, "volume_Å3_per_atom": 15.21, "magnetic_order": "antiferromagnetic", "kind_of_order_is_decided_in_this_method": false, "net_moment_μB_per_formula_unit": 0.0, "dimensions_of_bonding": 3, "is_polar": false, "nearest_neighbours_Å": {"Ti–Co": 2.6, "Ti–Pd": 2.66}, "neighbours": {"Ti1": "2 Co at 2.69 Å, 4 Ti (2 at 2.74, 1 at 2.77 and 1 at 3.03 Å) and 6 Pd (2 at 2.76 and 4 at 2.89 Å) [cuboctahedron]", "Ti2": "1 Co at 2.60 Å, 7 Pd at 2.66 to 2.80 Å and 6 Ti (3 at 2.74 to 3.00 and 3 at 3.43 to 3.58 Å)", "Co": "8 Ti (4 at 2.60 and 4 at 2.69 Å) and 4 Pd (2 at 2.90 and 2 at 2.98 Å) [cuboctahedron]", "Pd1": "8 Ti (4 at 2.66 and 4 at 2.76 Å), 2 Co at 2.90 Å and 2 Pd at 2.93 Å [cuboctahedron]", "Pd2": "8 Ti at 2.68 to 2.89 Å, 4 Pd (2 at 2.90, 1 at 3.02 and 1 at 3.06 Å) and 1 Co at 2.98 Å", "Pd3": "8 Ti at 2.71 to 2.89 Å and 5 Pd at 2.90 to 3.06 Å"}, "lowest_mixture_of_other_formulas": [{"formula": "Ti2Pd3", "space_group": "Cmcm", "share_of_atoms": 0.521, "formation_energy_eV_per_atom": -0.616, "structure_is_from": "the Materials Project"}, {"formula": "Ti2Pd", "space_group": "I4/mmm", "share_of_atoms": 0.312, "formation_energy_eV_per_atom": -0.453, "structure_is_from": "the Materials Project"}, {"formula": "TiCo", "space_group": "Pm-3m", "share_of_atoms": 0.167, "formation_energy_eV_per_atom": -0.408, "structure_is_from": "the Materials Project"}], "energy_above_that_mixture_meV_per_atom": 47}, "notes_on_the_results": {"notes": ["The magnetic order is undecided, since the lowest states are too close to rank with confidence."]}, "run_times": {"relaxation_and_ground_state": ["The learned potential PET-OMat, first guess at the structure, which DFT may not use (12 atoms): 10 s on 4 vCPUs (AMD EPYC).", "r²SCAN single point, 2 runs (12 atoms): 27 s (192 k-points, light settings) and 29 s (60 k-points, spin-polarised) on 4 vCPUs (Intel Xeon).", "r²SCAN single point, 19 runs (spin-polarised): from 12 s (12 atoms, 192 k-points, light settings) to 2.2 min (24 atoms, 120 k-points, light settings) on 16 vCPUs, summing to 13 min.", "r²SCAN relaxation, 3 runs (spin-polarised): from 33 s (12 atoms, 216 k-points, 6 steps) to 83 s (12 atoms, 216 k-points, 9 steps) on 16 vCPUs, summing to 2.5 min.", "r²SCAN single point with band energies (24 atoms, 270 k-points, bands at 176 k-points, spin-polarised): 80 s on 16 vCPUs (AMD EPYC).", "Together these used 4.5 vCPU-hours."]}}